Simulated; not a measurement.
{"formula": "SrAu3Al2", "space_group": "Cmcm", "property": "electric field gradients and quadrupole couplings", "method": {"name": "r²SCAN", "program": "dft", "known_error": "These runs use's own PAW data, which differ from the ground state's."}, "notes": ["The gradients are for atoms at rest. Vzz is the tensor's principal value of largest size. A coupling is the size of eQVzz/h, for the isotope's tabulated quadrupole moment Q (Stone, IAEA, INDC(NDS)-0833, 2021). A site's number counts its element's sites in the structure's order.", "Spin–orbit coupling is left out, which can move the gradients at and beside Au. In our tests it moved some heavy elements' by next to nothing, and Bi's in Bi₂Se₃ by over half."], "caution": "Some of these results are doubtful; see the notes after them.", "values": {"sites": {"Sr": {"Vzz_1e21_V_per_m2": 2.01, "asymmetry": 0.44, "isotope": "87Sr", "quadrupole_coupling_size_MHz": 14.9, "highest_NQR_line_MHz": 2.44}, "Au1": {"Vzz_1e21_V_per_m2": -18.0, "asymmetry": 0.54, "Vzz_axis": "along a", "isotope": "197Au", "quadrupole_coupling_size_MHz": 237, "highest_NQR_line_MHz": 124}, "Au2": {"Vzz_1e21_V_per_m2": -24.1, "asymmetry": 0.89, "Vzz_axis": "at 34° to its shortest bond (to Al)", "isotope": "197Au", "quadrupole_coupling_size_MHz": 319, "highest_NQR_line_MHz": 179}, "Al": {"Vzz_1e21_V_per_m2": -1.11, "asymmetry": 0.75, "isotope": "27Al", "quadrupole_coupling_size_MHz": 3.92, "highest_NQR_line_MHz": 1.08}}}, "structure": {"cell": {"a": 10.728, "b": 8.503, "c": 5.515}, "sites": [["Sr", "4c", 0, 0.1803, 0.25], ["Au", "4c", 0, 0.5679, 0.25], ["Au", "8g", 0.1917, 0.7896, 0.25], ["Al", "8e", 0.2968, 0, 0]], "relaxed_in": "r²SCAN", "starting_structure": "a calculated one from the Alexandria database"}, "ground_state": {"method": "r²SCAN", "program": "dft", "energy_above_hull_meV_per_atom": 0, "magnetic_order": "none"}, "notes_on_the_results": {"notes": ["By Löwdin's projections in the DFT code, Au1's d orbitals hold 9.63 electrons, and dxy + dx²−y² − (dxz + dyz)/2 − dz² is +0.08, with z along the axis of Vzz; Au2's d orbitals hold 9.63 electrons, and dxy + dx²−y² − (dxz + dyz)/2 − dz² is +0.08, with z along the axis of Vzz. These counts move charge from anions to cations, so they compare only between sites with like neighbours, and to about 0.03 electron. A positive imbalance makes Vzz more positive, but uneven p orbitals, which aren't counted, often outweigh it.", "The gradient at Au1 and Au2 is less sure than the known error says. Those of linear gold(I) were 11 to 38% too small, and those of square-planar gold(III) up to 1.9 mm/s off, most of all where the measured one is near zero.", "At Sr and Al, a coarser mesh of k-points may change the gradient by up to a quarter, or by 0.04 × 10²¹ V/m² where it is small.", "Where the asymmetry is near 1, Vzz's sign and axis say little."]}, "run_times": {"this_property": ["r²SCAN single point with electric field gradients (12 atoms, 720 k-points): 2.0 min on 4 vCPUs (Intel Xeon).", "r²SCAN single point with electric field gradients on a coarser k-mesh as a check (12 atoms, 360 k-points): 60 s on 4 vCPUs (Intel Xeon).", "r²SCAN single point (12 atoms, 360 k-points): 16 s on 16 vCPUs (AMD EPYC).", "Together these used 16 vCPU-minutes."]}}